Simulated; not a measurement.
{"formula": "Zn2SeS", "space_group": "P-4m2", "property": "point defect", "of": {"defect": "S on Se's site"}, "method": {"name": "DD-RSH-CAM supercell at one k-point, with the atoms held where r²SCAN left them after a search in PBEsol, and corrected for its size", "program": "VASP 6.6.1, with our DFT code for the band gap and the permittivities, and pydefect 0.10.1 for the correction", "known_error": "This sort of defect wasn't checked systematically, but donors' levels deeper than 0.1 eV were 0.4 eV from measured ones on average, and anion vacancies' 0.2 eV."}, "notes": ["An electron that might trap itself beside it wasn't sought. Only the nearest neighbours are listed, so longer bonds may be left out.", "The remaining notes are on the crystal's structure and ground state.", "The gap in r²SCAN is typically 20 to 30% too narrow, by our tests."], "values": {"host_band_gap_eV": 3.38, "stable_charges": [0], "transition_levels": []}, "structure": {"cell": {"a": 3.909, "c": 5.527}, "sites": [["Zn", "2g", 0, 0.5, 0.2629], ["Se", "1a", 0, 0, 0], ["S", "1c", 0.5, 0.5, 0.5]], "relaxed_in": "r²SCAN", "starting_structure": "a calculated one from the Materials Project"}, "ground_state": {"method": "r²SCAN", "program": "our DFT code", "energy_above_hull_meV_per_atom": 10, "magnetic_order": "none"}, "notes_on_the_results": {"notes": ["Charges from +2 to −2 were calculated, in a supercell of 48 atoms whose images lie 10.3 Å apart. There, at one mean-value k-point, away from Γ, VASP relaxed 14 defect structures with PBEsol, and then, with r²SCAN, the best at each charge that the defect held. A relaxation stops, often at its first step in the second functional, once it is predicted to gain under 4 meV more in the first or 8 meV in the second, and that gain is counted. One that runs out of steps may have up to 50 meV left. The size correction (after Kumagai and Oba) uses a static permittivity of 9.0.", "VASP then ran DD-RSH-CAM on two of the defect's structures and on the perfect cell, with the atoms held. Those are the states that were stable in r²SCAN or might become so, and the hybrid hasn't tested any other charge. The valence-band top is the perfect cell's highest level, moved by r²SCAN's step from its k-point to the true top, and the gap of 3.4 eV is DD-RSH-CAM's by our DFT code. DD-RSH-CAM's share of exact exchange falls from 100% at short range to 17% at long range, which is the inverse of the crystal's electronic permittivity, and is half way between at 0.4 Å.", "The defect is neutral at every Fermi level, with no level found in the gap. No positive state was found to be stable in the gap (though the crossing (+2/0) lies only 0.27 eV inside the valence band). No negative state was found to be stable in the gap.", "Counting from the valence-band top, the study from r²SCAN's energies, in HSE06's gap of 2.8 eV, has no level in the gap.", "At a charge of 0, it has 4 Zn at 2.35 Å, where Se had 4 Zn at 2.44 Å."]}, "run_times": {"this_property": ["Our DFT code, r²SCAN DFPT permittivity and Born charges with their ground state (4 atoms, 245 k-points, further k-points of its own for the field's response): 27 s on 4 vCPUs (AMD EPYC).", "Our DFT code, RPA@r²SCAN dielectric matrix at one q-point with its ground state (4 atoms, 4 k-points, 758 empty bands, 150 eV screening cutoff): 7 s on 4 vCPUs (AMD EPYC).", "Our DFT code, DD-RSH-CAM single point (4 atoms, 108 k-points): 12 s on 16 vCPUs (Intel Xeon).", "Our DFT code, r²SCAN single point (4 atoms, 96 k-points): 10 s on 4 vCPUs (AMD EPYC 7R43).", "Our DFT code, HSE06 single point (4 atoms, 108 k-points): 9 s on 16 vCPUs (Intel Xeon).", "Our DFT code, r²SCAN single point with band energies (4 atoms, 216 k-points, bands at 4 k-points): 4 s on 4 vCPUs (AMD EPYC 9R45).", "Our DFT code, r²SCAN DFPT Γ-point phonons, permittivity and Born charges with their ground state (4 atoms, 245 k-points, further k-points of its own for the field's response): 20 s on 4 vCPUs (AMD EPYC 9R45).", "pydefect, finite-size charge corrections, 13 runs: 1 to 3 s each on 4 vCPUs, summing to 28 s.", "Its runs, timed or not, include those on the perfect crystal, and the semilocal search for the defect's structures."]}}